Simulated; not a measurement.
{"formula": "Ni4SnSe8", "space_group": "F-43m", "property": "altermagnetism and spin splitting", "method": {"name": "r²SCAN", "program": "dft", "known_error": "Its classing of a given order agreed with a second analysis for all 137 antiferromagnets in our tests, so it is as sure as the calculated order and structure."}, "notes": ["The values leave out spin–orbit coupling.", "The remaining notes are on the crystal's structure and ground state.", "Without a U, r²SCAN can turn an insulating sulfide or selenide with moments into a metal, as r²SCAN did GaV₄S₈ in our tests, though most such metals had no gap in HSE06 either.", "r²SCAN can give a metal moments that are too large, or that the real one lacks, and can choose the wrong order."], "caution": "The crystal's structure or ground state is in some doubt; see the notes after the results.", "values": {"is_altermagnet": false, "largest_spin_moment_within_a_sphere_μB": 0.67, "best_other_order_less_best_altermagnet_meV_per_magnetic_atom": -8.9}, "structure": {"cell": {"a": 10.362}, "sites": [["Ni", "16e", 0.3823, 0.3823, 0.3823], ["Sn", "4a", 0, 0, 0], ["Se", "16e", 0.1422, 0.1422, 0.1422], ["Se", "16e", 0.6124, 0.6124, 0.6124]], "relaxed_in": "r²SCAN", "starting_structure": "a calculated one from the Alexandria database"}, "ground_state": {"method": "r²SCAN", "program": "dft", "energy_above_hull_meV_per_atom": 88, "magnetic_order": "antiferromagnetic", "kind_of_order_is_decided_in_this_method": false}, "notes_on_the_results": {"notes": ["In the calculated order, spins are opposed in 2/3 of the Ni–Ni pairs at 3.45 Å and in none at 3.88 Å. The real crystal's pattern can be another.", "It isn't an altermagnet, since a translation takes one spin's atoms to the other's, which makes the two spins' bands the same at every k-point. Of the orders that were searched, the best altermagnet lies 8.9 meV per Ni higher. That compares the best order of each sort on the structure and k-points of the search's rougher runs, and so leaves out what each gains by relaxing.", "The remaining notes are on the crystal's structure and ground state.", "The magnetic order is undecided, since the lowest states are too close to rank with confidence.", "In its magnetic order, a distortion strains the crystal by up to 1.6% and shifts atoms by up to 0.02 Å, which is averaged out in the structure that is given."]}}